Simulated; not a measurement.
{"formula": "PbC2O4", "space_group": "P-1", "property": "large polarons", "method": {"name": "r²SCAN+rVV10, by Fröhlich's model and Feynman's solution of it, from the band masses, the Born charges and the vibrations at Γ, with the response to a field in r²SCAN", "program": "dft", "known_error": "In our tests on six simple semiconductors and halides, the electrons' coupling lay within 20% of the value that follows from measurements in five (listed by Devreese, arXiv:cond-mat/0004497) and was half of it in CuCl (whose measured phonon we took from memory), and holes, edges of d or f bands and compounds of Pb, Bi or Po weren't tested."}, "notes": ["Spin–orbit coupling is left out. Where an edge is made of the levels of Pb, other than s levels, it can change that carrier's mass severalfold, and the other values change with the mass.", "Masses are in electron masses, at the polar phonons' energy from each band edge, and α is the Fröhlich coupling. The model leaves out short-range forces, which can trap a carrier whatever its α.", "Here k is in the reciprocal vectors of the cell that is given.", "The remaining notes are on the crystal's structure and ground state.", "The gap in r²SCAN+rVV10 is typically 20 to 30% too narrow, by our tests."], "caution": "Some of these results are doubtful; see the notes after them.", "structure": {"cell": {"a": 5.426, "b": 5.559, "c": 6.874, "alpha": 70.61, "beta": 88.91, "gamma": 67.35}, "sites": [["Pb", "2i", 0.2301, 0.0882, 0.2426], ["C", "2i", 0.148, 0.4511, 0.5476], ["C", "2i", 0.375, 0.6238, 0.0041], ["O", "2i", 0.1975, 0.5886, 0.6403], ["O", "2i", 0.1831, 0.575, 0.0881], ["O", "2i", 0.3188, 0.2361, 0.5219], ["O", "2i", 0.3746, 0.8621, 0.925]], "relaxed_in": "r²SCAN+rVV10", "starting_structure": "a calculated one from the Materials Project"}, "values": {"electron_frohlich_coupling": 5.91, "electron_polaron_binding_meV": null, "electron_polaron_mass_m_e": null, "hole_frohlich_coupling": 5.81, "hole_polaron_binding_meV": null, "hole_polaron_mass_m_e": null, "mean_longitudinal_polar_phonon_meV": 34}, "ground_state": {"method": "r²SCAN+rVV10", "program": "dft", "energy_above_hull_meV_per_atom": 70, "magnetic_order": "none"}, "notes_on_the_results": {"notes": ["ε∞ is 3.56 and ε₀ is 12.6, and 1/ε∞ − 1/ε₀, as a mean over directions, is 0.201. The longitudinal polar modes that screen most lie between 18 and 165 meV. One mean stands for them only roughly.", "Electrons, at a point near k = (0.33, 0.44, −0.04): the conductivity mass is 1.8, and α uses ⟨√m⟩² = 1.9. Summed over the polar modes, α is 5.91, and with a mean phonon of 34 meV the length √(ħ/2mω) is 7.7 Å. The polaron is bound by 226 meV, and its mass is 12. The polaron's binding and mass count as no value, since so strongly coupled a carrier may well trap itself and hop, which a large polaron's model doesn't describe.", "Holes, at a point near k = (0.62, 0.38, −0.01): the conductivity mass is 1.6, and α uses ⟨√m⟩² = 1.9. Summed over the polar modes, α is 5.81, and with a mean phonon of 35 meV the length √(ħ/2mω) is 7.7 Å. The polaron is bound by 224 meV, and its mass is 26. With the band's anisotropy, the coupling is taken to add to the polaron's mass as α = 7.17 would in a round band. By direction and band, the masses run from about 0.81 to 5.5 or more, so one mass stands for them only roughly. The polaron's binding and mass count as no value, since so strongly coupled a carrier may well trap itself and hop, which a large polaron's model doesn't describe."]}, "run_times": {"this_property": ["r²SCAN+rVV10 finite-difference Γ-point phonons with their ground state (14 atoms, 60 k-points): 2.1 min on 16 vCPUs (Intel Xeon).", "r²SCAN DFPT permittivity and Born charges with their ground state (14 atoms, 60 k-points, further k-points of its own for the field's response): 21 s on 4 vCPUs (AMD EPYC 9R45).", "r²SCAN+rVV10 single point with band energies, 2 runs (14 atoms, 60 k-points, bands at 393 k-points): 9 to 29 s each on 16 vCPUs.", "r²SCAN+rVV10 single point with band energies, 2 runs (14 atoms, 60 k-points, bands at 1 k-point): 12 to 15 s each on 4 vCPUs (Intel Xeon).", "Together these used 47 vCPU-minutes."]}}